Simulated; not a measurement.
{"material": "GaN with Lu on 41.7% of the cation sites, stress-free", "wanted": "its permittivity, stiffness and piezoelectric constants", "series": ["GaN with 20 X on cation sites, in a cell of 48 formula units, stress-free: the element X changes", "GaN with n Lu on cation sites, in a cell of 48 formula units, stress-free: the number n changes"], "method": "Plane-wave PAW DFT in our DFT code, at 0 K, in a neutral periodic cell of 48 formula units, Ga28Lu20N48, with a smooth cutoff centred at 570 eV (510 in HSE06). Structures were searched with the learned potential PET-MAD, and relaxed on the forces of r²SCAN+rVV10. The cations are in one fixed quasi-random arrangement. The cell's a and c are relaxed, and it keeps its hexagonal shape. Values in r²SCAN, PBEsol, LDA and HSE06 are each relaxed again in that functional, on its own lattice. Gaps are between the last filled and the first empty level on four k-points that include Γ, after a search for lower electronic states. Optical permittivities and Born charges are by perturbation theory, on k-points that our DFT code refines. The ions' harmonic response, the stiffness and the Berry phases are by finite differences on a shifted 2×2×2 k-mesh, and in HSE06 on those four points.", "definitions": "Permittivities are relative and at fixed strain, stiffnesses are at fixed field, and piezoelectric constants are the proper ones. All are those of one domain, with no part from moving walls, hopping defects or a change of phase. Axis 3 is c, from a cation to the anion that it bonds along c, and the tensors are averaged about it. d33f = e33/C33 and e31f = e31 − e33·C13/C33 are a clamped film's, kt² = e33²/(e33² + ε₀·ε33·C33), and the sound speed is the longitudinal one at open circuit. The effective polar frequency is that at which one vibration with all the Born charges' strength would give the ions' part of the permittivity. The shifts are means along axis 3, for a field or a strain along it, and linearity is tested only there. Coordinations are Hoppe's effective ones.", "known_errors": ["Mean errors of r²SCAN+rVV10 against measurements at room temperature, with marks that were set beforehand: undoped wurtzites' stiffness, 5% on 15 values (mark 10%); undoped wurtzites' piezoelectric constants, 17% on 6 values (mark 20%); undoped wurtzites' static permittivity, 8% on 5 values (mark 15%); d33 in wurtzite alloys other than AlScN, 57% on 4 values (mark 30%), which misses; their gain in d33, 37% on 6 changes with doping (mark 50%); wurtzites' optical permittivity, 12% on 11 values (mark 10%) and 37% on 5 changes with doping (mark 50%), which misses.", "For GaN alone, the sizes were off by these amounts: static permittivity +0 to +1% (2 values); stiffness −2 to +5% (5 values); optical permittivity +1% (1 value).", "Most alloys' measured values are films' or resonators', and laboratories differ by up to about half, so that error may not all be the method's. Strained films, GaN's piezoelectric constants and hosts other than AlN, GaN and ZnO weren't checked against measurements.", "Against denser k-meshes, in three alloys, the semilocal permittivities, stiffnesses and e33 moved by 0.2% at most, and the shears' e by under 2%.", "In 8 polar cells VASP, along our DFT code's patterns of shifts, differed on average by 12.6% in the ions' part of ε33, 1.2% in e33 and 0.3% in C33.", "In 12 nitride alloys, the standard deviation between two or three quasi-random arrangements was 0 to 8% in e33, 1 to 12% in d33f and 0 to 5% in ε33."], "phases": {"wurtzite": {"static_permittivity_33": {"r²SCAN+rVV10": 13.1, "r²SCAN": 13.12, "PBEsol": 13.77, "LDA": 13.39, "HSE06": 12.87}, "static_permittivity_11": {"r²SCAN+rVV10": 10.62, "r²SCAN": 10.69, "PBEsol": 11.2, "LDA": 10.88, "HSE06": 10.37}, "optical_permittivity_33": {"r²SCAN+rVV10": 6.02, "r²SCAN": 5.99, "PBEsol": 6.6, "LDA": 6.51, "HSE06": 5.58}, "optical_permittivity_11": {"r²SCAN+rVV10": 5.88, "r²SCAN": 5.85, "PBEsol": 6.41, "LDA": 6.34, "HSE06": 5.46}, "e33_C_per_m2": {"r²SCAN+rVV10": 1.88, "r²SCAN": 1.77, "PBEsol": 1.82, "LDA": 1.9, "HSE06": 1.83}, "e31_C_per_m2": {"r²SCAN+rVV10": -0.58, "r²SCAN": -0.55, "PBEsol": -0.55, "LDA": -0.58, "HSE06": -0.56}, "e15_C_per_m2": {"r²SCAN+rVV10": -0.28, "r²SCAN": -0.25, "PBEsol": -0.26, "LDA": -0.28, "HSE06": -0.26}, "d33_pm_per_V": {"r²SCAN+rVV10": 19.6, "r²SCAN": 17.6, "PBEsol": 19.8, "LDA": 20.2, "HSE06": 18.3}, "d31_pm_per_V": {"r²SCAN+rVV10": -8.0, "r²SCAN": -7.2, "PBEsol": -8.1, "LDA": -8.2, "HSE06": -7.4}, "d15_pm_per_V": {"r²SCAN+rVV10": -4.1, "r²SCAN": -3.7, "PBEsol": -4.2, "LDA": -4.3, "HSE06": -3.7}, "d33f_pm_per_V": {"r²SCAN+rVV10": 9.53, "r²SCAN": 8.93, "PBEsol": 9.67, "LDA": 9.57, "HSE06": 9.3}, "e31f_C_per_m2": {"r²SCAN+rVV10": -1.76, "r²SCAN": -1.62, "PBEsol": -1.69, "LDA": -1.8, "HSE06": -1.67}, "thickness_coupling_kt2_percent": {"r²SCAN+rVV10": 13.4, "r²SCAN": 12.0, "PBEsol": 12.6, "LDA": 13.3, "HSE06": 13.0}, "C33_GPa": {"r²SCAN+rVV10": 197, "r²SCAN": 199, "PBEsol": 188, "LDA": 199, "HSE06": 197}, "C11_GPa": {"r²SCAN+rVV10": 244, "r²SCAN": 242, "PBEsol": 234, "LDA": 249, "HSE06": 244}, "C12_GPa": {"r²SCAN+rVV10": 131, "r²SCAN": 126, "PBEsol": 125, "LDA": 135, "HSE06": 125}, "C13_GPa": {"r²SCAN+rVV10": 124, "r²SCAN": 120, "PBEsol": 118, "LDA": 128, "HSE06": 119}, "C44_GPa": {"r²SCAN+rVV10": 67, "r²SCAN": 67, "PBEsol": 63, "LDA": 66, "HSE06": 69}, "sound_speed_along_c_km_per_s": {"r²SCAN+rVV10": 5.34, "r²SCAN": 5.34, "PBEsol": 5.19, "LDA": 5.28, "HSE06": 5.36}, "gap_eV": {"r²SCAN+rVV10": 2.4, "r²SCAN": 2.41, "PBEsol": 1.98, "LDA": 2.17, "HSE06": 3.11}, "lattice_constants_A": {"r²SCAN+rVV10": [3.405, 5.282], "r²SCAN": [3.412, 5.304], "PBEsol": [3.405, 5.286], "LDA": [3.372, 5.234], "HSE06": [3.421, 5.306]}, "what_explains_them_in_r²SCAN+rVV10": {"c_over_a": 1.551, "mean_u": 0.3901, "least_and_most_buckling_of_a_column_A": [0.38, 0.72], "volume_per_cation_site_A3": 26.52, "density_g_per_cm3": 7.989, "by_element": {"Ga": {"coordination": 3.9, "bond_A": 1.976, "bader_charge_e": 1.62, "born_charge_11_33_e": [2.75, 2.82], "shift_against_N_pm_per_MV_per_cm": 0.29, "shift_against_N_pm_per_percent_of_strain": 0.83}, "Lu": {"coordination": 4.0, "bond_A": 2.17, "bader_charge_e": 1.93, "born_charge_11_33_e": [2.83, 3.15], "shift_against_N_pm_per_MV_per_cm": 0.42, "shift_against_N_pm_per_percent_of_strain": 2.29}, "N": {"coordination": 3.7, "bond_A": 2.034, "bader_charge_e": -1.75, "born_charge_11_33_e": [-2.78, -2.96]}}, "largest_shear_stress_that_the_held_shape_leaves_GPa": 0.8, "effective_polar_frequency_11_33_per_cm": [499, 433], "ions'_part_of_the_permittivity_33": {"linear": 7.08, "between fields of ±1 MV/cm": 7.09}, "with_the_ions_clamped": {"e33_C_per_m2": -0.77, "C33_GPa": 332}, "ions'_part_of_e33_C_per_m2": {"linear": 2.65, "between strains of ±0.5%": 2.65}}}}, "changes": {"from": "GaN, stress-free", "the wurtzite phase's static permittivity along c": {"r²SCAN+rVV10": 2.56, "r²SCAN": 2.49, "PBEsol": 2.58, "LDA": 2.69, "HSE06": 2.59, "methods_agree_on_the_sign": "yes"}, "the wurtzite phase's e33, in C/m²": {"r²SCAN+rVV10": 1.09, "r²SCAN": 1.04, "PBEsol": 1.07, "LDA": 1.09, "HSE06": 1.06, "methods_agree_on_the_sign": "yes"}, "the wurtzite phase's d33 with its plane clamped, in pm/V": {"r²SCAN+rVV10": 7.57, "r²SCAN": 7.11, "PBEsol": 7.71, "LDA": 7.59, "HSE06": 7.38, "methods_agree_on_the_sign": "yes"}, "the wurtzite phase's thickness coupling kt², in %": {"r²SCAN+rVV10": 11.8, "r²SCAN": 10.6, "PBEsol": 11.1, "LDA": 11.6, "HSE06": 11.4, "methods_agree_on_the_sign": "yes"}, "the wurtzite phase's C33, in GPa": {"r²SCAN+rVV10": -207, "r²SCAN": -200, "PBEsol": -194, "LDA": -210, "HSE06": -204, "methods_agree_on_the_sign": "yes"}}, "r²SCAN+rVV10_structure_of_the_wurtzite_phase": {"cell_A": [[10.215, 0.0, 0.0], [0.0, 11.796, 0.0], [0.0, 0.0, 10.564]], "fractional_positions": {"Ga": "0.9983 0.0055 0.9926; 0.1670 0.2404 0.9950; 0.9910 0.0068 0.5061; 0.1486 0.2544 0.5080; 0.9938 0.1689 0.7534; 0.1583 0.4112 0.7522; 0.9928 0.6686 0.2607; 0.1534 0.9204 0.2560; 0.9892 0.4947 0.5132; 0.9942 0.6693 0.7449; 0.1594 0.9210 0.7491; 0.3342 0.1743 0.2610; 0.5045 0.4092 0.2630; 0.5141 0.2487 0.5066; 0.5019 0.7517 0.9991; 0.5150 0.9220 0.2544; 0.5038 0.9125 0.7499; 0.8344 0.2502 0.9933; 0.6784 0.0013 0.5087; 0.8349 0.2503 0.5143; 0.6769 0.1637 0.7488; 0.8320 0.4157 0.7514; 0.6615 0.4953 0.9978; 0.8390 0.9107 0.2566; 0.6827 0.4998 0.5074; 0.8323 0.7460 0.5058; 0.6747 0.6680 0.7561; 0.8414 0.9191 0.7438", "Lu": "0.0030 0.1567 0.2466; 0.1585 0.4102 0.2459; 0.9941 0.4950 0.9820; 0.1534 0.7610 0.0061; 0.1503 0.7572 0.4929; 0.3321 0.9993 0.0111; 0.5025 0.2518 0.9975; 0.3350 0.0058 0.4747; 0.3277 0.1609 0.7332; 0.5103 0.4178 0.7339; 0.3365 0.4958 0.0039; 0.3356 0.6740 0.2478; 0.3284 0.4911 0.4913; 0.5162 0.7552 0.5028; 0.3295 0.6731 0.7518; 0.6751 0.9966 0.9878; 0.6705 0.1621 0.2567; 0.8307 0.4184 0.2522; 0.8332 0.7533 0.9916; 0.6695 0.6653 0.2411", "N": "0.9959 0.9843 0.1792; 0.1794 0.2358 0.1815; 0.9911 0.1678 0.4536; 0.1395 0.4103 0.4488; 0.9990 0.0069 0.6908; 0.1449 0.2548 0.6914; 0.9984 0.1685 0.9424; 0.1678 0.3978 0.9406; 0.9969 0.5178 0.1858; 0.1516 0.7583 0.2182; 0.9806 0.6527 0.4477; 0.1427 0.9345 0.4362; 0.9968 0.5001 0.7034; 0.1481 0.7600 0.7002; 0.9988 0.6663 0.9259; 0.1553 0.9322 0.9334; 0.3365 0.0033 0.2267; 0.4919 0.2508 0.2061; 0.3305 0.1927 0.4542; 0.5243 0.4105 0.4552; 0.3340 0.9784 0.6867; 0.5171 0.2376 0.6920; 0.3265 0.1673 0.9364; 0.5090 0.4218 0.9345; 0.3444 0.4910 0.2185; 0.5044 0.7698 0.1878; 0.3350 0.6725 0.4550; 0.5260 0.9288 0.4373; 0.3166 0.4936 0.6993; 0.5189 0.7510 0.7045; 0.3356 0.6756 0.9635; 0.4994 0.9058 0.9338; 0.6792 0.9879 0.1936; 0.8375 0.2499 0.1782; 0.6768 0.1646 0.4614; 0.8343 0.4095 0.4597; 0.6726 0.9979 0.6975; 0.8342 0.2512 0.6993; 0.6803 0.1708 0.9350; 0.8142 0.4086 0.9371; 0.6499 0.4890 0.1834; 0.8469 0.7555 0.1967; 0.6832 0.6560 0.4446; 0.8364 0.9144 0.4476; 0.6889 0.5124 0.6912; 0.8333 0.7538 0.6949; 0.6557 0.6578 0.9464; 0.8526 0.9235 0.9248"}}, "run_times": ["one phase's search with PET-MAD, and its r²SCAN+rVV10 relaxations in our DFT code (96 atoms): 229 s on 4 vCPUs (AMD EPYC).", "one phase's search with PET-MAD, and its r²SCAN+rVV10 relaxations in our DFT code (96 atoms): 162 s on 8 vCPUs (AMD EPYC).", "r²SCAN+rVV10 relaxations and responses to fields and strains, for 1 phase, in our DFT code (96 atoms): 164 s on one H200.", "the phases relaxed again in r²SCAN, in our DFT code, with steps from PET-MAD (96 atoms): 144 s on 4 vCPUs (AMD EPYC).", "r²SCAN relaxations and responses to fields and strains, for 1 phase, in our DFT code (96 atoms): 111 s on one H200.", "the phases relaxed again in PBEsol, in our DFT code, with steps from PET-MAD (96 atoms): 58 s on 4 vCPUs (AMD EPYC).", "PBEsol relaxations and responses to fields and strains, for 1 phase, in our DFT code (96 atoms): 85 s on one H200.", "the phases relaxed again in LDA, in our DFT code, with steps from PET-MAD (96 atoms): 102 s on 4 vCPUs (AMD EPYC).", "LDA relaxations and responses to fields and strains, for 1 phase, in our DFT code (96 atoms): 87 s on one H200.", "HSE06 relaxations and responses to fields and strains, for 1 phase, in our DFT code (96 atoms): 345 s on one H200."]}